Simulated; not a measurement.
{"formula": "Sr3MgSb2O9", "space_group": "P-3m1", "property": "band gap", "method": {"name": "HSE06, without phonons or spin–orbit coupling, but for the values that name the coupling", "program": "dft", "known_error": "In our tests on 31 oxides and halides of Zn, Cd, Ga, In, Ge, Sn or Sb, HSE06's gap was nearly always narrower than the measured one, by 0.55 eV on average."}, "notes": ["The change that spin–orbit coupling makes to the gap is from HSE06 made self-consistent with it."], "structure": {"cell": {"a": 5.638, "c": 6.935}, "sites": [["Sr", "1a", 0, 0, 0], ["Sr", "2d", "1/3", "2/3", 0.3481], ["Mg", "1b", 0, 0, 0.5], ["Sb", "2d", "1/3", "2/3", 0.8264], ["O", "3e", 0.5, 0, 0], ["O", "6i", 0.1687, 0.8313, 0.674]], "relaxed_in": "r²SCAN", "starting_structure": "a calculated one from the Alexandria database"}, "values": {"band_gap_eV": 2.99, "gap_type": "indirect", "valence_top_at": "A", "conduction_bottom_at": "Γ", "least_direct_gap_eV": 3.21, "least_direct_gap_at": "Γ", "band_gap_with_spin_orbit_eV": 2.99, "least_direct_gap_with_spin_orbit_eV": 3.21}, "ground_state": {"method": "r²SCAN", "program": "dft", "energy_above_hull_meV_per_atom": 0, "band_gap_eV": 2.04, "band_gap_with_spin_orbit_eV": 2.04, "magnetic_order": "none"}, "run_times": {"this_property": ["HSE06 single point with band energies (15 atoms, 4×4×4 k-mesh, bands at 1 k-point): 24 s on 16 vCPUs (AMD EPYC).", "HSE06 single point (15 atoms, 18 k-points): 8 s on 16 vCPUs (AMD EPYC).", "HSE06+SOC single point (15 atoms, 18 k-points): 37 s on 16 vCPUs (AMD EPYC).", "Together these used 18 vCPU-minutes."]}}